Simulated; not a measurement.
{"property": "capture of carriers at a defect's level", "host": "monoclinic HfO₂", "formula": "HfO2", "space_group": "P2_1/c", "defect": "Li on a site of Hf", "symbol": "Li_Hf", "level": "(-1/-2)", "series": ["Capture at the levels of Li_Hf in monoclinic HfO₂", "Capture at the (-1/-2) level of Li_Hf in monoclinic HfO₂, alone and with a neighbouring defect", "Capture at the (-1/-2) level of defects on a site of Hf in monoclinic HfO₂", "Capture at the (-1/-2) level of Li on a cation's site, in several hosts"], "method": "Every value is calculated by DFT, and not measured, in our plane-wave PAW DFT code. Each is under its method's name: the screened hybrid HSE06; DD-r²SCAN, which is r²SCAN with a share of 1/ε∞ = 0.22 of unscreened exact exchange; the middle-range hybrid HISS; or plain r²SCAN, whose gap is too narrow. The cell has 144 sites, on r²SCAN's lattice, with one mean-value k-point and smooth cutoffs centred on 510 eV (HSE06 and HISS) and 540 eV (DD-r²SCAN and r²SCAN). Each charge's start came from a search of many sites, shapes and spins in r²SCAN and HSE06. HSE06 relaxed those starts. To find two states that a downhill path joins, one charge's structure is then given the other charge and relaxed. Each method relaxed both states at those spins, and followed each along the line through the minima, with closed shells kept unpolarised. Lower electronic states were searched for at both minima's structures, and not at the other points. The points take a looser SCF tolerance than the default, which moved a test's energy by under 0.2 meV. Where the carrier leaves its orbital on the defect, the difference of the two curves is extended as a straight line. Levels have Kumagai and Oba's correction (Phys. Rev. B 89, 195205), and count from that method's own band edges. The ions beyond the cell are added, as a second vibration that a point charge displaces, to the relaxation energies, Huang–Rhys factors, light, barriers and cross-sections. Cross-sections follow Alkauskas, Yan and Van de Walle (Phys. Rev. B 90, 075202), on each method's anharmonic curves. All take HSE06's electron–phonon coupling with the bands within 26 meV of the edge, uncorrected for the cell's charge, and a point charge's Sommerfeld factor at HSE06's harmonic mean mass. That analysis is by our own code. There is no spin–orbit coupling, dispersion term, vibrational entropy or narrowing of the gap by vibrations.", "lab_check": {"result": "This kind missed most of the marks that were set before it was compared with measurements. Only its levels passed. The figures are HSE06's, mostly for Si, Ge and GaN, and no gate oxide or silicon nitride was checked.", "levels": "Passed in HSE06 and DD-r²SCAN, and missed in the other two. 55 of 57 were found, and missed by 0.13 eV on average (10% of the gap), and by up to 0.67. DD-r²SCAN's missed by 0.13, HISS's by 0.18 and r²SCAN's by 0.28. Differences within a host missed by 0.14 eV, which is 90% of their mean size, though those over 0.2 eV had the right sign in 93% of pairs. The only three in oxides (Ga₂O₃ and ZnO) were all about 0.4 eV too shallow (34 to 71% of their depth). HSE06's gaps of GaN and AlN are 8% too narrow, and the other hybrids' 5 to 16% too wide. Oxides' gaps may be further off.", "relaxation_energies": "Missed. 20 were too large by 0.17 eV on average (53% of the measured mean), as an offset and not a factor, and the other hybrids' were larger still. In GaN about 0.07 eV of that comes from how the measured ones are defined. Changes within a host were good to 28%, and those over 0.1 eV had the right sign in 96% of pairs. Ten phonon energies were 37% too low, largely as they leave out the ions beyond the cell.", "light": "Missed. All 16 energies were too low, by 0.45 eV on average (17%; DD-r²SCAN's missed by 12% and HISS's by 11%) and by up to 1.3 in ZnO, though changes over 0.2 eV within a host all had the right sign. Ten widths in GaN were within 11% on average, but their order was unreliable.", "cross_sections": "Missed badly. 30 of 44 got a value. The 16 that release under three times their relaxation energy were off by a median factor of 10, and by up to 10⁵. The other 14 were off by a median factor of about 6,000, and by up to 10¹⁰ or more, nearly all too low, as were all 7 at attractive centres.", "barriers": "Missed. The cross-sections' own had a value for only 11, which missed by 0.02 eV on average, or as much as their size. Of the 16 classical barriers on the curves, 8 were under 0.1 eV, and the rest were 0.12 to 2.3 eV. So a high barrier or a small cross-section here doesn't show that the real capture is slow."}, "known_error": "A random sample, of 69 levels of 25 defects, was repeated in HSE06 in a cell about twice as large, at one k-point. In gaps over 2 eV the levels moved by 0.3% of the gap on average, the relaxation energies by 1.5% of their mean and the barriers by 5% of theirs. In narrower gaps those were 1.3%, 7% and 27%, the last mostly in a few cases. Cross-sections typically moved under twofold, but at worst by over 10⁵ (in Ge). By the later, fuller set of those repeats, about one in nine distances between the minima, and one in seven Huang–Rhys factors, moved by 10% or more. Searching 26 crossings in all coordinates changed their barriers by about 20% of their mean, and lowered 5 by over 0.1 eV. In a small cell, VASP's HSE06 repeated 172 sums of the two relaxation energies to 0.3% of their mean in the wider gaps, and to 0.5% in the narrower. In one more it ended in another electronic state, and was 55% higher. A barrier that rests on an extended curve is rough. Searching 47 defects again, with three times the random moves, found a state that was over 0.1 eV lower at 5 of their 154 stable charges (3%), all in oxides.", "definitions": "Q is the mass-weighted distance along the straight line from the higher charge's minimum (x = 0) to the lower's (x = 1). A charge's relaxation energy is its energy at the other's structure above its own minimum. Its phonon energy is from the cell's curvature along Q about that minimum, and its Huang–Rhys factor counts the phonons in its relaxation. A barrier on the curves is the least classical energy at which the two states meet, with the carrier at its band's edge. Tunnelling or a crossing off the line can make a real activation energy far lower, and a repulsive centre's field adds to it. Marcus's is (released − λ)²/4λ, for the mean relaxation energy λ, where the two are within twofold. A capture is inverted if it releases more than the final charge's relaxation energy. Light's energies are vertical ones, between the level and that band's edge. They're given where they lie in the gap and both charges keep the carrier on the defect, and don't show that it glows. A width is at half height, for a Gaussian. It takes one vibration along the line for all those in the cell, and so is narrower than they would give wherever soft and stiff ones both take part. A cross-section is for direct capture by many phonons alone, into one final structure, and is the coefficient over √(3kT/m), with the density-of-states mass. It leaves out capture through excited or hydrogen-like states, other vibrations, Auger capture and light, so a real one can be far larger. The carrier is taken to be in its band, though many oxides trap holes by themselves. A host's atom between the sites, with an empty site beside it, has sometimes just swung aside by about 1 Å, with its bonds whole. A small v is a vacancy.", "notes_with_values_in_HSE06_unless_they_name_another_method": ["In this host HSE06 traps a hole with no defect, about 0.11 eV from its band's edge. So a defect binds one only by as much as its level is deeper than that.", "Some of these results are doubtful; see the notes after them."], "band_gap_eV": {"HSE06": 5.72, "DD-r²SCAN": 6.58, "HISS": 6.58, "r²SCAN": 4.59}, "level_above_valence_band_eV": {"HSE06": 2.08, "DD-r²SCAN": 2.26, "HISS": 2.59, "r²SCAN": 1.04}, "distance_between_the_minima_u½Å": {"HSE06": 6.91, "DD-r²SCAN": 6.81, "HISS": 6.8, "r²SCAN": 6.8}, "longest_move_of_an_atom_Å": {"HSE06": 0.91, "DD-r²SCAN": 0.85, "HISS": 0.83, "r²SCAN": 0.91}, "part_of_each_relaxation_energy_from_ions_beyond_the_cell_eV": 0.28, "states": [{"charge": -1, "net_spin_μB": 0, "structure_in_HSE06": "One Li lies 0.38 Å from a 7-fold site of Hf, with 5 O at 1.92 to 2.30 Å. Of the host's other atoms, these have drawn together: O–O from 2.79 to 1.45 Å. Of the host's other atoms, these have drawn apart: Hf–O from 2.14 to 2.99 Å.", "relaxation_is_a_rough_one_from_an_extended_curve_in": "HSE06, DD-r²SCAN and HISS", "relaxation_energy_eV": {"HSE06": 2.91, "DD-r²SCAN": 3.0, "HISS": 3.76, "r²SCAN": 1.47}, "phonon_energy_meV": {"HSE06": 94, "DD-r²SCAN": 92, "HISS": 98, "r²SCAN": 85}, "Huang_Rhys_factor": {"HSE06": 31.0, "DD-r²SCAN": 33.0, "HISS": 39.0, "r²SCAN": 17.0}}, {"charge": -2, "net_spin_μB": 1, "structure_in_HSE06": "One Li lies 0.43 Å from a 7-fold site of Hf, with 4 O at 1.92 to 2.44 Å.", "relaxation_is_a_rough_one_from_an_extended_curve_in": "HISS", "relaxation_energy_eV": {"HSE06": 3.97, "DD-r²SCAN": 4.28, "HISS": 4.67, "r²SCAN": 3.82}, "phonon_energy_meV": {"HSE06": 35, "DD-r²SCAN": 36, "HISS": 37, "r²SCAN": 33}, "Huang_Rhys_factor": {"HSE06": 110.0, "DD-r²SCAN": 110.0, "HISS": 120.0, "r²SCAN": 110.0}}], "electron_capture": {"reaction": "Li_Hf(-1) + e⁻ → Li_Hf(-2)", "centre": "repulsive", "energy_released_eV": {"HSE06": 3.64, "DD-r²SCAN": 4.32, "HISS": 3.98, "r²SCAN": 3.54}, "barrier_rests_on_an_extended_curve_in": "HSE06, DD-r²SCAN, HISS and r²SCAN", "barrier_on_the_curves_eV": {"HSE06": 0.03, "DD-r²SCAN": 0.0, "HISS": 0.05, "r²SCAN": 0.01}, "Marcus's_barrier_eV": {"HSE06": 0.0, "DD-r²SCAN": 0.03, "HISS": 0.0}, "doubts_on_the_cross_section": "In HSE06 and HISS the curves cross close to the minimum at which the coupling was taken, where a coupling that is linear in the move vanishes, so the cross-section may be off tenfold or more, mostly by being too small. The coupling was taken at a minimum beyond the stretch over which the curves follow one orbital, so it may be another orbital's.", "direct_multiphonon_cross_section_at_300_K_cm²": {"HSE06": 1.2e-18, "HISS": 1.1e-18}, "its_range_among_the_hybrids_in_decades": 0.0, "in_HSE06": {"coupling_eV_per_u½Å": 0.06, "coupling_taken_at": "Li_Hf(-1)", "Sommerfeld_factor_at_300_K": 0.009, "coefficient_at_300_K_cm³_per_s": 1.2e-11, "cross_section_cm²": {"150 K": 3e-19, "450 K": 2.4e-18}, "its_activation_energy_near_300_K_eV": 0.05}}, "hole_capture": {"reaction": "Li_Hf(-2) + h⁺ → Li_Hf(-1)", "centre": "attractive", "energy_released_eV": {"HSE06": 2.08, "DD-r²SCAN": 2.26, "HISS": 2.59, "r²SCAN": 1.04}, "barrier_rests_on_an_extended_curve_in": "HSE06 and r²SCAN", "Marcus's_barrier_eV": {"HSE06": 0.14, "DD-r²SCAN": 0.13, "HISS": 0.16}, "absorbed_light_that_frees_the_carrier_eV": {"DD-r²SCAN": 6.54}, "doubts_on_the_cross_section": "The coupling was taken at a minimum beyond the stretch over which the curves follow one orbital, so it may be another orbital's. An attractive centre often captures much faster through its hydrogen-like states.", "direct_multiphonon_cross_section_at_300_K_cm²": {"HSE06": 3.2e-20, "DD-r²SCAN": 2.3e-19, "HISS": 5.8e-24, "r²SCAN": 7.2e-22}, "its_range_among_the_hybrids_in_decades": 4.6, "in_HSE06": {"coupling_eV_per_u½Å": 0.006, "coupling_taken_at": "Li_Hf(-1)", "Sommerfeld_factor_at_300_K": 30.0, "coefficient_at_300_K_cm³_per_s": 2.1e-13, "cross_section_cm²": {"150 K": "under 1e-24", "450 K": 4.1e-18}, "its_activation_energy_near_300_K_eV": 0.38}}, "agreement_between_methods": {"the_level_lies": {"in the gap's lower half": "HSE06, DD-r²SCAN, HISS and r²SCAN"}, "the_lower_barrier_on_the_curves_is": {"the electron's": "HSE06, DD-r²SCAN, HISS and r²SCAN"}, "the_electron's_capture_is": {"not inverted": "HSE06, HISS and r²SCAN", "inverted": "DD-r²SCAN"}, "the_hole's_capture_is": {"not inverted": "HSE06, DD-r²SCAN, HISS and r²SCAN"}, "range_of_λ_among_the_hybrids_as_percent_of_its_mean": 21}, "atoms_in_HSE06": {"orbital_that_takes_the_carrier": "By Löwdin's projections at x = 0.5 and one k-point, which can make like atoms differ, it has 40% on O5 (mostly p), 32% on O3 (mostly p) and 7% on O8 (mostly p), and 4% on the half of the atoms that is furthest from the defect.", "bonds_and_near_distances_that_change_most_Å_from_-1_to_-2": ["O3–O5 1.453 → 3.096", "Hf1–O3 2.985 → 2.051", "Li1–O5 2.301 → 2.680", "O4–Li1 2.199 → 2.565", "Hf3–O3 2.155 → 1.962", "O9–Hf1 2.045 → 2.207"], "columns": "atom | place at x = 0, in Å from the defect's middle | move to x = 1, in Å | moments at x = 0 and 1, in μB | Bader charges likewise", "nearest_atoms": ["Li1 | 0.00 0.00 0.00 | 0.15 -0.19 -0.23 | 0.00 0.00 | 0.91 0.91", "O1 | 1.69 0.82 0.42 | 0.01 -0.09 0.01 | 0.00 0.03 | -1.34 -1.34", "O2 | -0.79 1.18 -1.42 | 0.01 -0.01 -0.01 | 0.00 0.00 | -1.40 -1.40", "O3 | 1.04 -1.81 0.15 | 0.04 -0.10 -0.79 | 0.00 0.01 | -0.74 -1.35", "O4 | -1.25 1.25 1.31 | -0.01 0.04 0.01 | 0.00 0.00 | -1.39 -1.37", "O5 | 0.94 -1.42 1.55 | -0.31 0.43 0.73 | 0.00 0.75 | -0.78 -0.85", "O6 | -1.22 -1.50 -1.66 | -0.12 0.01 -0.01 | 0.00 0.00 | -1.38 -1.39", "O7 | -1.75 -1.56 1.18 | 0.03 -0.01 0.00 | 0.00 0.03 | -1.38 -1.38", "Hf1 | 0.23 -2.55 -2.62 | 0.10 0.07 0.16 | 0.00 0.00 | 2.74 2.75", "Hf2 | -0.57 -2.56 2.63 | -0.05 -0.03 0.05 | 0.00 0.00 | 2.77 2.76", "Hf3 | 2.82 -2.95 -0.25 | -0.08 0.03 -0.13 | 0.00 0.00 | 2.76 2.74", "O8 | 0.33 -1.69 4.34 | -0.08 -0.14 0.17 | 0.00 0.13 | -1.37 -1.30", "O9 | -0.34 -3.99 -3.96 | 0.03 0.00 0.02 | 0.00 0.00 | -1.40 -1.42"]}, "curves_in_HSE06": {"columns": "x | Q in u½Å | the cell's energy in eV above its own minimum, of Li_Hf(-1) | of Li_Hf(-2). Brackets mark a point that the curve leaves out, as one charge's electrons are changing their state there or before it, and a dash one that wasn't obtained.", "points": ["-0.20 | -1.36 | 2.668 | –", "-0.16 | -1.07 | 1.447 | –", "-0.11 | -0.76 | 0.622 | –", "-0.08 | -0.56 | 0.311 | (4.327)", "0.00 | 0.00 | 0.000 | (3.687)", "0.12 | 0.86 | 0.398 | 2.374", "0.25 | 1.73 | 1.135 | 1.403", "0.38 | 2.59 | 1.833 | 0.908", "0.50 | 3.46 | 2.323 | 0.659", "0.62 | 4.32 | 2.524 | 0.483", "0.75 | 5.19 | 2.541 | 0.283", "0.88 | 6.05 | (2.503) | 0.088", "1.00 | 6.91 | (2.509) | 0.000", "1.17 | 8.06 | (2.768) | 0.231", "1.26 | 8.70 | (3.167) | 0.641", "1.36 | 9.41 | (3.957) | 1.452", "1.45 | 10.06 | (5.139) | 2.660"]}, "host_crystal": {"primitive_cell_Å": ["5.1136 0.0000 -0.0068", "0.0000 5.1816 0.0000", "-0.8647 0.0000 5.2237"], "supercell_matrix": [[-1, 2, -1], [1, 2, 1], [2, -1, -1]], "nearest_image_Å": 12.4, "means_over_directions_in_r²SCAN": {"optical_permittivity": 4.55, "static_permittivity": 17.6, "mean_longitudinal_optical_phonon_meV": 83}, "masses_of_one_band_and_valley_in_HSE06": {"electron": {"density_of_states": 1.6, "harmonic_mean": 1.3}, "hole": {"density_of_states": 3.1, "harmonic_mean": 2.7}}}, "notes_on_the_results": {"notes_with_values_in_HSE06_unless_they_name_another_method": ["At the other charge's structure Li_Hf(-1) has a lower electronic state than the one whose values are given: by 0.44 eV in r²SCAN (net spin 2 μB).", "This Li_Hf(-2) lies 0.02 eV above the lowest that was found at that charge. The level between the two charges' lowest states is at 2.06 eV from the valence band's edge.", "Li_Hf(-2) is never the lowest charge (a negative U), by at least 0.33 eV: -1 and -3 are equal at 1.73 eV from the valence band's edge.", "In HSE06, DD-r²SCAN and r²SCAN the carrier changes its orbital on the defect between the minima. The curves keep to one orbital, so barriers beyond that change are less sure.", "In HSE06, DD-r²SCAN and HISS an atom moves by over 0.6 Å, so one straight vibration describes the change only roughly.", "In r²SCAN the relaxation energy of Li_Hf(-1) is from a calculated point that the curves leave out, where the carrier has partly spread. The extended curve passes above it, at 2.18 eV, since the spreading lowers that point and the extension can overshoot, so the hole's barrier is rough.", "In r²SCAN a curve has a hump between the minima, so the straight line is a poor path, and its barriers, phonon energies and cross-sections may be far off."]}, "run_times": ["HSE06 relaxation and search for lower electronic states in our DFT code, 3 runs (144 atoms): 31 to 84 s each on one H200.", "HSE06 in our DFT code: both charges' relaxations, the points of both curves, and the searches for lower electronic states (144 atoms): 349 s on one H200.", "HSE06 relaxation of the perfect supercell, and band edges in the primitive cell, in our DFT code (144 atoms): 19 s on one H200.", "HSE06 electron–phonon couplings with the band edges in our DFT code (144 atoms): 74 s on one H200.", "DD-r²SCAN in our DFT code: both charges' relaxations, the points of both curves, and the searches for lower electronic states (144 atoms): 421 s on one H200.", "DD-r²SCAN relaxation of the perfect supercell, and band edges in the primitive cell, in our DFT code (144 atoms): 17 s on one H200.", "HISS in our DFT code: both charges' relaxations, the points of both curves, and the searches for lower electronic states (144 atoms): 489 s on one H200.", "HISS relaxation of the perfect supercell, and band edges in the primitive cell, in our DFT code (144 atoms): 49 s on one H200.", "r²SCAN in our DFT code: both charges' relaxations, the points of both curves, and the searches for lower electronic states (144 atoms): 1,461 s on 32 vCPUs (AMD EPYC).", "r²SCAN relaxation of the perfect supercell, and band edges in the primitive cell, in our DFT code (144 atoms): 20 s on 32 vCPUs (AMD EPYC)."]}